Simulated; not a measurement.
{"formula": "Li2PbUSe4", "space_group": "P2/m", "property": "refractive index and optical absorption", "method": {"name": "r²SCAN by independent particles, moved to HSE06's gap, without excitons, local fields, phonons or spin–orbit coupling", "program": "dft", "known_error": "We have no test on magnets, and in our tests on 54 other crystals with direct gaps over 1.2 eV, it missed the refractive index measured below the gap by 3% on average."}, "notes": ["Spin–orbit coupling, which is left out, splits a partly filled f shell, and may change the gap and this spectrum markedly.", "The onsets share the error of HSE06's gap. We have no test on such magnets, and in our tests on four magnetic dioxides of actinides HSE06 missed the measured gap by 0.3 eV on average.", "The remaining notes are on the crystal's structure and ground state.", "A partly filled 5f shell has several states in r²SCAN, and a calculation can end in one that is up to 0.1 eV per atom above the lowest, with another gap and another ranking of the magnetic orders.", "The ground state's moments on uranium are the spins alone, without the orbital moments that spin–orbit coupling brings. The real moments on uranium, and their order, may be quite different, or they may vanish.", "r²SCAN puts the filled 5f levels of uranium too high and the empty ones too low, so the real gap may be much wider than r²SCAN's.", "r²SCAN can choose the wrong magnetic order, or give one to a crystal that really has none."], "caution": "Some of these results are doubtful; see the notes after them.", "structure": {"cell": {"a": 6.918, "b": 4.175, "c": 7.37, "beta": 110.68}, "sites": [["Li", "1a", 0, 0, 0], ["Li", "1f", 0, 0.5, 0.5], ["Pb", "1e", 0.5, 0.5, 0], ["U", "1g", 0.5, 0, 0.5], ["Se", "2m", 0.2441, 0, 0.7201], ["Se", "2n", 0.244, 0.5, 0.2594]], "relaxed_in": "r²SCAN", "starting_structure": "a calculated one from the Alexandria database"}, "values": {"refractive_index_at_long_wavelengths": 2.67, "electronic_permittivity": 7.11, "refractive_index_at_589_nm": 2.95, "refractive_index_at_589_nm_by_polarisation": {"nearly perpendicular to the bc plane": 2.68, "at 5° from c": 3.0, "along b": 3.13}, "birefringence_at_long_wavelengths": 0.192, "birefringence_at_589_nm": 0.451, "abbe_number": null, "onset_of_direct_absorption_at_1_per_μm_eV": 1.96, "onset_above_band_gap_eV": 0.23, "onset_of_direct_absorption_at_10_per_μm_eV": 2.48, "direct_absorption_at_589_nm_per_μm": 1.5, "efficiency_of_an_ideal_solar_cell_0.5_μm_thick_by_direct_absorption_percent": 19.8}, "ground_state": {"method": "r²SCAN", "program": "dft", "energy_above_hull_meV_per_atom": 29, "magnetic_order": "antiferromagnetic", "kind_of_order_is_decided_in_this_method": false}, "notes_on_the_results": {"notes": ["Every transition is moved up by 0.97 eV, which makes the least direct gap 1.77 eV, as in HSE06. The band gap in HSE06 is 1.72 eV, and without phonons nothing is absorbed between the two.", "The transition across r²SCAN's least direct gap is forbidden or nearly so: its Kane energy 2|p|²/m is under 0.01 eV. The first transition at that point whose mean Kane energy is 1 eV or more lies 2.83 eV higher.", "Some polarisation reaches 1 per μm at 1.92 eV, and at 2.37 eV all of them do, a spread of 0.45 eV. The first polarisation lies at 9° from a and the last at 51° from a, 60° apart. In between, the strongest absorption falls back to 1.8 per μm, at 2.35 eV.", "Up to 9 eV, the mean ε₂, smoothed by 0.1 eV, has peaks of 2.9 at 2.6 eV and 15 at 5.4 eV.", "Light of 589 nm lies above the direct gap, so the index there is the real part of a complex one, which we haven't tested and which can change fast with the wavelength. The mean index rises by 0.1196 from 656 to 486 nm, for an Abbe number of 16.3, which doesn't count, since the crystal absorbs at or near those wavelengths.", "Sunlight (AM1.5G) offers 21.8 mA/cm² above the band gap of 1.72 eV, of which a film 500 nm thick on a mirror, with no reflection at its front, absorbs 15.2. With only the radiative loss of a perfect absorber with that gap, a film's efficiency would be 19.8%. That is as uncertain as the absorption near the edge.", "The shift exceeds the gap that it corrects, so the strength of the absorption near the edge is uncertain. Where that absorption is strong, the index is uncertain too, even at long wavelengths. In a magnet one shift for all transitions is crude, and those within an ion's own shell, which colour many such crystals, are missing. With Pb and uranium, spin–orbit coupling could lower the edge by anything from almost nothing to about 1.2 eV, and no value from this spectrum is corrected for that. If p, d or f levels of Pb and uranium form a band edge, spin–orbit coupling mixes them, which can brighten a weak or forbidden transition, though not one that parity forbids, and can shrink the spread between polarisations. r²SCAN misplaces the f levels of uranium, so the transitions from or to them are unreliable.", "The remaining notes are on the crystal's structure and ground state.", "The magnetic order is undecided, since the lowest states are too close to rank with confidence.", "The gap depends on the order: in r²SCAN and on the same k-points, another state, with a net moment of 2.0 μB per formula unit, has a gap that is 0.05 eV narrower."]}, "run_times": {"this_property": ["HSE06 single point with band energies, 2 runs (16 atoms, 18 k-points, bands at 6 k-points, spin-polarised): 16 to 37 min each on 16 vCPUs (Intel Xeon).", "PBEsol+U single point, 3 runs (16 atoms, 8 k-points, spin-polarised): 30 s to 4.2 min each on 4 vCPUs (Intel Xeon), summing to 5.7 min.", "PBEsol+U search for the lowest filling of the orbitals (16 atoms, 8 k-points, spin-polarised, light settings): 14 min on 4 vCPUs (Intel Xeon).", "r²SCAN single point with independent-particle optics, 2 runs (16 atoms, 100 k-points, spin-polarised): 6.2 min (1 k-point for the optics, 49 empty bands) and 21 min (97 empty bands, k·p interpolation between the k-points) on 16 vCPUs (Intel Xeon).", "Together these used 23 vCPU-hours."]}}